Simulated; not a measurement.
{"formula": "NaMnUSe4", "space_group": "Imma", "property": "orbital make-up of the electronic states", "method": {"name": "r²SCAN+rVV10, with Löwdin's projections of the states", "program": "our DFT code", "known_error": "In our tests on 61 crystals, our DFT code and VASP agreed within 0.05 eV on a centre and 1 point on a share nine times in ten, but another choice of orbitals often changes a share by 10 to 60% of itself, and typically moves a centre by 0.1 eV, or by 0.3 for an early metal's d and 0.7 for a metal's p."}, "notes": ["Our DFT code projects the states on free atoms' orbitals, made orthogonal by Löwdin's method, and our own script averages over energy, so counts and shares are approximate.", "A shell's centre is the mean energy of the middle 80% of its filled states, over all its element's atoms, and its marks are the means around their 10% and 90% points. Its count includes its share of the bonds, so a formally empty shell has one too.", "Energies are from the Fermi level, and states are counted down to −12 eV, or −17 for U 6d and Se 4p. A shell may have gaps between its marks, so its centre is a mean and needn't be a level. Weight in a distant band can pull a mark far out, and the centre too.", "In reality the 5f states of U are much changed by spin–orbit coupling and by correlation, which are left out, so their figures are only a rough guide.", "Densities of states are of both spins, and are converged to about 5%, except beside narrow peaks and in dips. Those at the Fermi level are averaged over about 0.1 eV, so beside a steep edge they take in its tail.", "The rest of the states lies in shells that aren't named, such as most elements' outer s, or in no orbital, as between the atoms. Most metals' empty p shells aren't projected on, so their neighbours' counts and shares take in part of that weight.", "The d shell of U is wide enough to take in part of the neighbours' states, so its weight in the filled states and at the Fermi level can be too high.", "These states are calculated without spin–orbit coupling, which would split Se 4p.", "The remaining notes are on the crystal's structure and ground state.", "A partly filled 5f shell has several states in r²SCAN, and a calculation can end in one that is up to 0.1 eV per atom above the lowest, with another gap and another ranking of the magnetic orders.", "The ground state's moments on uranium are the spins alone, without the orbital moments that spin–orbit coupling brings. The real moments on uranium, and their order, may be quite different, or they may vanish.", "r²SCAN puts the filled 5f levels of uranium too high and the empty ones too low, which can close a gap, and then makes its magnetic order unreliable.", "Without a U, r²SCAN+rVV10 can turn an insulating sulfide or selenide with moments into a metal, as r²SCAN did GaV₄S₈ in our tests, though most such metals had no gap in HSE06 either.", "r²SCAN+rVV10 can give a metal moments that are too large, or that the real one lacks, and can choose the wrong order."], "caution": "The crystal's structure or ground state is in some doubt; see the notes after the results.", "values": {"filled_shells": {"Mn 3d": {"electrons_per_atom": 5.3, "centre_eV": -3.27, "lower_mark_eV": -4.2, "upper_mark_eV": -1.4}, "U 6d": {"electrons_per_atom": 2.5, "centre_eV": null, "lower_mark_eV": null, "upper_mark_eV": -1.8}, "U 5f": {"electrons_per_atom": 2.9, "centre_eV": -1.07, "lower_mark_eV": -2.3, "upper_mark_eV": -0.2}, "Se 4p": {"electrons_per_atom": 4.6, "centre_eV": -2.58, "lower_mark_eV": -4.2, "upper_mark_eV": -1.1}}, "states_at_the_fermi_level_per_eV_per_atom": 0.4, "mean_states_per_eV_per_atom_in_ranges_from_the_fermi_level": {"−1.5 to 0 eV": 0.61, "−0.3 to 0 eV": 0.47, "0 to 0.3 eV": 0.27, "0 to 1.5 eV": 0.69}, "shares_at_the_fermi_level_percent": {"U 5f": 52, "Se 4p": 31, "Mn 3d": 11, "U 6d": 3, "the rest": 3}, "states_at_the_fermi_level_per_eV_per_atom_of_its_element": {"Mn 3d": 0.3, "U 6d": 0.096, "U 5f": 1.46, "Se 4p": 0.22}}, "structure": {"cell": {"a": 7.852, "b": 8.818, "c": 10.366}, "sites": [["Na", "4e", 0, 0.25, 0.694], ["Mn", "4c", 0.25, 0.25, 0.25], ["U", "4a", 0, 0, 0], ["Se", "8h", 0, 0.0573, 0.2623], ["Se", "8i", 0.2238, 0.25, 0.9811]], "relaxed_in": "r²SCAN+rVV10", "starting_structure": "a calculated one from the Alexandria database"}, "ground_state": {"method": "r²SCAN+rVV10", "program": "our DFT code", "energy_above_hull_meV_per_atom": 73, "magnetic_order": "ferromagnetic"}, "notes_on_the_results": {"notes": ["Part of U 6d lies far down, among the s bands, which pull its lower mark down to −12.7 eV, and can pull its centre too, which comes out at −4.50 eV, so neither is given as a value.", "Within 1.5 eV of the Fermi level the density of states, per eV and atom and averaged over about 0.1 eV, is highest (2.19) at the upper end of that range. Within 1.5 eV of the Fermi level it is lowest (0.095) at +0.45 eV.", "The remaining notes are on the crystal's structure and ground state.", "The gap depends on the magnetic order: on the k-points of the final runs in r²SCAN+rVV10, an order with opposed spins at +10.7 meV per Mn or U atom has a gap of about 0.5 eV, where the given order has none."]}, "run_times": {"this_property": ["Our DFT code, r²SCAN+rVV10 single point with density of states (14 atoms, 6×6×6 k-mesh, 11×11×11 k-mesh for the density of states, spin-polarised): 13 min on 16 vCPUs (Intel Xeon)."]}}